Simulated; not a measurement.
{"formula": "Fe2VS3", "space_group": "P2_1/m", "property": "Bader charges", "method": {"name": "r²SCAN+rVV10, with Bader's analysis of the density", "program": "our DFT code", "known_error": "In our tests on over 100 crystals, our DFT code's and VASP's mean charges of an element differed by 0.01 e in the median, and by about 0.3 e at most, in perchlorates, where our DFT code's match a calculation with all the electrons."}, "notes": ["Sites are numbered by element in the order of the structure's list, and are given only where an element's atoms differ by 0.05 e or more.", "A Bader charge is not an oxidation state: in a salt it's usually smaller, and in an alloy it also counts how the atoms share the space.", "Our own script averages the atoms' charges, and gives any maximum of the density on a bond between two like atoms of a non-metal or metalloid to those atoms.", "The remaining notes are on the crystal's structure and ground state.", "r²SCAN's large moments can open a gap in a chalcogenide or pnictide of Fe, Co or Ni that is really a metal, as FeSe is, though a real gap may also be over twice as wide.", "r²SCAN+rVV10 can choose the wrong magnetic order, or give one to a crystal that really has none.", "r²SCAN puts the magnetic metals Cr, Fe and Co too low in energy beside many of their compounds, so this crystal's energy above the hull may be too high."], "values": {"mean_charges_e": {"Fe": 0.75, "V": 1.33, "S": -0.94}, "charges_of_unlike_sites_e": {"Fe1": 0.66, "Fe2": 0.84, "S1": -0.91, "S2": -0.96, "S3": -0.95}, "mean_basin_volumes_Å3": {"Fe": 11.6, "V": 9.8, "S": 24.5}}, "structure": {"cell": {"a": 6.791, "b": 3.439, "c": 9.193, "beta": 97.53}, "sites": [["Fe", "2e", 0.063, 0.25, 0.4284], ["Fe", "2e", 0.6236, 0.25, 0.0847], ["V", "2e", 0.2306, 0.25, 0.7107], ["S", "2e", 0.5599, 0.25, 0.8334], ["S", "2e", 0.7172, 0.25, 0.4771], ["S", "2e", 0.9455, 0.25, 0.1781]], "relaxed_in": "r²SCAN+rVV10", "starting_structure": "a guess, made by putting other elements into a known structure and scaling its cell"}, "ground_state": {"method": "r²SCAN+rVV10", "program": "our DFT code", "energy_above_hull_meV_per_atom": 78, "magnetic_order": "antiferromagnetic"}, "run_times": {"this_property": ["Our DFT code, r²SCAN+rVV10 single point with Bader charges (24 atoms, 84 k-points, spin-polarised): 50 s on 16 vCPUs (AMD EPYC)."]}}